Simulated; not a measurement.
{"material": "Si₀.₈₁₂₅Ge₀.₁₈₇₅/Si on Si(110)", "family": "junctions of silicon, germanium and tin", "design": {"substrate": "Si", "face": "110", "first": "Si0.8125Ge0.1875", "second": "Si"}, "junction": "Si₀.₈₁₂₅Ge₀.₁₈₇₅/Si on Si(110)", "substrate": "Si", "face": "110", "method": "VASP. Each layer is strained to the substrate's lattice and relaxed in r²SCAN+rVV10. Its band edges are HSE06's, plus the shift that spin–orbit coupling gives the valence edge in r²SCAN. A superlattice of the two, relaxed in r²SCAN, lines them up. An alloy's conduction edge is the centre of its lowest unfolded valley. Its valence edge comes from the centre of its cell's three top levels, split again by the standard three-band formula, with its parents' calculated splitting under this strain and the cell's own strength of spin–orbit coupling.", "check_against_measurements": {"summary": "Against 19 measured junctions on (001), the barrier for holes missed by 0.10 eV on average, which passed narrowly. Most were measured by only one laboratory each, 17 have pure silicon as one side, and only three differ in tin, by up to 10%. The four barriers for electrons all join silicon to alloys with at most 35% germanium, so those in germanium-rich or tin alloys are unchecked, as are junctions of germanium with its tin alloys, the (110) face and the gaps.", "properties": {"barrier for holes": {"bar": "met", "least_change_taken_as_resolved": "0.2 eV"}, "barrier for electrons": {"bar": "missed, with only four measured junctions against the six needed, though those were 0.05 eV off on average", "least_change_taken_as_resolved": "0.2 eV"}}}, "limits": "The atoms are at rest and the interfaces abrupt. Each layer is taken as coherent and uniform, whether or not it could be grown so. This method's gaps are mostly too small, by up to about 0.3 eV in cubic III–V compounds, 0.5 in cubic II–VI ones and 0.9 in ZnO, so it can close a narrow gap that is really open. Against the centre of the top levels in cells of 256 atoms, in r²SCAN without spin–orbit coupling, an alloy's valence edge was mostly within 0.04 eV, but up to 0.12 too low in alloys of very unlike anions, whose highest, partly localised level lay up to 0.18 above it. The small cell also mixes the valleys, so the conduction edge can lie 0.3 eV above the cell's lowest level, and is then uncertain by about 0.1.", "definition": "A barrier is the step in energy that a carrier meets in passing from the first layer into the second, as the mean of the superlattice's two interfaces. For electrons it is the second layer's conduction edge less the first's, and for holes the first layer's valence edge less the second's.", "barriers_eV": {"HSE06": {"electrons": -0.039, "holes": 0.196}, "HSE06 with spin–orbit coupling": {"electrons": -0.039, "holes": 0.207}}, "alignment_as_calculated": "of type II, with electrons in the second layer and holes in the first, whose edges lie 0.92 eV apart, though its smaller barrier is near enough to zero for the method's error to change the type", "first_layer": {"material": "Si0.8125Ge0.1875", "cell": "one special quasirandom structure of 32 atoms", "unstrained_a_by_Vegards_law_A": 5.473, "mean_strain_in_plane_percent": -0.75, "strain_along_growth_axis_percent": 0.2, "mean_tensile_stress_in_plane_GPa": -1.4, "mean_bond_lengths_A": {"Ge–Ge": 2.422, "Si–Ge": 2.379, "Si–Si": 2.348}, "band_gap_eV": {"HSE06": 0.981, "HSE06 with spin–orbit coupling": 0.955}, "HSE06_valleys_above_conduction_edge_eV": {"Δ": [0.07, 0.07, 0.0], "X": [0.16, 0.16, 0.08], "L": [1.02, 1.01, 0.9, 0.91], "Γ": [2.13]}, "splitting_of_top_two_valence_bands_from_its_parents_under_this_strain_eV": 0.047, "small_cells_own_highest_level_above_the_valence_edge_eV": -0.005, "structure_before_relaxing": {"cell_A": [[7.682, 0.0, 0.0], [0.0, 10.864, 0.0], [0.0, 0.0, 7.775]], "symbols": ["Si", "Si", "Si", "Si", "Si", "Ge", "Ge", "Si", "Si", "Si", "Ge", "Si", "Si", "Si", "Si", "Ge", "Si", "Ge", "Si", "Si", "Si", "Si", "Si", "Si", "Si", "Si", "Si", "Si", "Si", "Si", "Si", "Ge"], "positions_A": [[0.0, 0.0, 0.972], [0.0, 1.358, 2.916], [1.92, 2.716, 2.916], [1.92, 4.074, 0.972], [0.0, 0.0, 4.859], [0.0, 1.358, 6.803], [1.92, 2.716, 6.803], [1.92, 4.074, 4.859], [0.0, 5.432, 0.972], [0.0, 6.79, 2.916], [1.92, 8.148, 2.916], [1.92, 9.506, 0.972], [0.0, 5.432, 4.859], [0.0, 6.79, 6.803], [1.92, 8.148, 6.803], [1.92, 9.506, 4.859], [3.841, 0.0, 0.972], [3.841, 1.358, 2.916], [5.762, 2.716, 2.916], [5.762, 4.074, 0.972], [3.841, 0.0, 4.859], [3.841, 1.358, 6.803], [5.762, 2.716, 6.803], [5.762, 4.074, 4.859], [3.841, 5.432, 0.972], [3.841, 6.79, 2.916], [5.762, 8.148, 2.916], [5.762, 9.506, 0.972], [3.841, 5.432, 4.859], [3.841, 6.79, 6.803], [5.762, 8.148, 6.803], [5.762, 9.506, 4.859]]}, "structure_after_relaxing": {"cell_A": [[7.682, 0.0, 0.0], [0.0, 10.864, 0.0], [0.0, 0.0, 7.756]], "symbols": ["Si", "Si", "Si", "Si", "Si", "Ge", "Ge", "Si", "Si", "Si", "Ge", "Si", "Si", "Si", "Si", "Ge", "Si", "Ge", "Si", "Si", "Si", "Si", "Si", "Si", "Si", "Si", "Si", "Si", "Si", "Si", "Si", "Ge"], "positions_A": [[-0.006, -0.017, 0.993], [-0.001, 1.366, 2.901], [1.898, 2.744, 2.905], [1.92, 4.099, 0.994], [-0.007, 0.023, 4.823], [-0.029, 1.348, 6.792], [1.945, 2.745, 6.789], [1.92, 4.101, 4.823], [-0.007, 5.43, 0.967], [-0.027, 6.763, 2.902], [1.925, 8.128, 2.883], [1.921, 9.512, 0.945], [-0.008, 5.441, 4.851], [-0.0, 6.777, 6.794], [1.917, 8.128, 6.811], [1.921, 9.514, 4.874], [3.849, -0.016, 0.946], [3.841, 1.364, 2.901], [5.784, 2.743, 2.905], [5.761, 4.074, 0.967], [3.85, 0.023, 4.87], [3.869, 1.351, 6.792], [5.739, 2.744, 6.79], [5.761, 4.076, 4.85], [3.847, 5.43, 0.974], [3.868, 6.762, 2.902], [5.758, 8.127, 2.884], [5.762, 9.486, 0.972], [3.848, 5.441, 4.844], [3.841, 6.777, 6.794], [5.765, 8.127, 6.81], [5.762, 9.486, 4.843]]}}, "second_layer": {"material": "Si", "cell": "four atoms", "unstrained_a_by_Vegards_law_A": 5.432, "mean_strain_in_plane_percent": 0.0, "strain_along_growth_axis_percent": -0.0, "mean_tensile_stress_in_plane_GPa": 0.0, "mean_bond_lengths_A": {"Si–Si": 2.352}, "band_gap_eV": {"HSE06": 1.138, "HSE06 with spin–orbit coupling": 1.123}, "HSE06_valleys_above_conduction_edge_eV": {"Δ": [-0.0, -0.0, 0.0], "X": [0.15, 0.15, 0.15], "L": [1.1, 1.1, 1.1, 1.1], "Γ": [2.18]}, "r2SCAN_splitting_of_top_two_valence_bands_eV": 0.0, "structure_before_relaxing": {"cell_A": [[3.841, 0.0, 0.0], [0.0, 5.432, 0.0], [0.0, 0.0, 3.841]], "symbols": ["Si", "Si", "Si", "Si"], "positions_A": [[0.0, 0.0, 0.96], [0.0, 1.358, 2.881], [1.92, 2.716, 2.881], [1.92, 4.074, 0.96]]}, "structure_after_relaxing": {"cell_A": [[3.841, 0.0, 0.0], [0.0, 5.432, 0.0], [0.0, 0.0, 3.841]], "symbols": ["Si", "Si", "Si", "Si"], "positions_A": [[0.0, 0.0, 0.96], [0.0, 1.358, 2.881], [1.92, 2.716, 2.881], [1.92, 4.074, 0.96]]}}, "superlattice_before_relaxing": {"cell_A": [[7.682, 0.0, 0.0], [0.0, 10.864, 0.0], [0.0, 0.0, 30.875]], "symbols": ["Si", "Si", "Si", "Si", "Si", "Ge", "Ge", "Si", "Si", "Si", "Ge", "Si", "Si", "Si", "Si", "Ge", "Si", "Ge", "Si", "Si", "Si", "Si", "Si", "Si", "Si", "Si", "Si", "Si", "Si", "Si", "Si", "Ge", "Si", "Si", "Si", "Si", "Si", "Ge", "Ge", "Si", "Si", "Si", "Ge", "Si", "Si", "Si", "Si", "Ge", "Si", "Ge", "Si", "Si", "Si", "Si", "Si", "Si", "Si", "Si", "Si", "Si", "Si", "Si", "Si", "Ge", "Si", "Si", "Si", "Si", "Si", "Si", "Si", "Si", "Si", "Si", "Si", "Si", "Si", "Si", "Si", "Si", "Si", "Si", "Si", "Si", "Si", "Si", "Si", "Si", "Si", "Si", "Si", "Si", "Si", "Si", "Si", "Si", "Si", "Si", "Si", "Si", "Si", "Si", "Si", "Si", "Si", "Si", "Si", "Si", "Si", "Si", "Si", "Si", "Si", "Si", "Si", "Si", "Si", "Si", "Si", "Si", "Si", "Si", "Si", "Si", "Si", "Si", "Si", "Si"], "positions_A": [[7.676, 10.847, 0.993], [7.681, 1.366, 2.901], [1.898, 2.744, 2.905], [1.92, 4.099, 0.994], [7.675, 0.023, 4.823], [7.653, 1.348, 6.792], [1.945, 2.745, 6.789], [1.92, 4.101, 4.823], [7.675, 5.43, 0.967], [7.655, 6.763, 2.902], [1.925, 8.128, 2.883], [1.921, 9.512, 0.945], [7.674, 5.441, 4.851], [7.682, 6.777, 6.794], [1.917, 8.128, 6.811], [1.921, 9.514, 4.874], [3.849, 10.848, 0.946], [3.841, 1.364, 2.901], [5.784, 2.743, 2.905], [5.761, 4.074, 0.967], [3.85, 0.023, 4.87], [3.869, 1.351, 6.792], [5.739, 2.744, 6.79], [5.761, 4.076, 4.85], [3.847, 5.43, 0.974], [3.868, 6.762, 2.902], [5.758, 8.127, 2.884], [5.762, 9.486, 0.972], [3.848, 5.441, 4.844], [3.841, 6.777, 6.794], [5.765, 8.127, 6.81], [5.762, 9.486, 4.843], [7.676, 10.847, 8.748], [7.681, 1.366, 10.657], [1.898, 2.744, 10.661], [1.92, 4.099, 8.749], [7.675, 0.023, 12.579], [7.653, 1.348, 14.548], [1.945, 2.745, 14.545], [1.92, 4.101, 12.579], [7.675, 5.43, 8.722], [7.655, 6.763, 10.658], [1.925, 8.128, 10.639], [1.921, 9.512, 8.701], [7.674, 5.441, 12.607], [7.682, 6.777, 14.549], [1.917, 8.128, 14.567], [1.921, 9.514, 12.629], [3.849, 10.848, 8.701], [3.841, 1.364, 10.656], [5.784, 2.743, 10.661], [5.761, 4.074, 8.723], [3.85, 0.023, 12.625], [3.869, 1.351, 14.548], [5.739, 2.744, 14.545], [5.761, 4.076, 12.606], [3.847, 5.43, 8.73], [3.868, 6.762, 10.658], [5.758, 8.127, 10.639], [5.762, 9.486, 8.728], [3.848, 5.441, 12.6], [3.841, 6.777, 14.55], [5.765, 8.127, 14.566], [5.762, 9.486, 12.599], [0.0, 0.0, 16.472], [0.0, 1.358, 18.392], [1.92, 2.716, 18.392], [1.92, 4.074, 16.472], [0.0, 0.0, 20.313], [0.0, 1.358, 22.233], [1.92, 2.716, 22.233], [1.92, 4.074, 20.313], [0.0, 0.0, 24.154], [0.0, 1.358, 26.074], [1.92, 2.716, 26.074], [1.92, 4.074, 24.154], [0.0, 0.0, 27.995], [0.0, 1.358, 29.915], [1.92, 2.716, 29.915], [1.92, 4.074, 27.995], [0.0, 5.432, 16.472], [0.0, 6.79, 18.392], [1.92, 8.148, 18.392], [1.92, 9.506, 16.472], [0.0, 5.432, 20.313], [0.0, 6.79, 22.233], [1.92, 8.148, 22.233], [1.92, 9.506, 20.313], [0.0, 5.432, 24.154], [0.0, 6.79, 26.074], [1.92, 8.148, 26.074], [1.92, 9.506, 24.154], [0.0, 5.432, 27.995], [0.0, 6.79, 29.915], [1.92, 8.148, 29.915], [1.92, 9.506, 27.995], [3.841, 0.0, 16.472], [3.841, 1.358, 18.392], [5.762, 2.716, 18.392], [5.762, 4.074, 16.472], [3.841, 0.0, 20.313], [3.841, 1.358, 22.233], [5.762, 2.716, 22.233], [5.762, 4.074, 20.313], [3.841, 0.0, 24.154], [3.841, 1.358, 26.074], [5.762, 2.716, 26.074], [5.762, 4.074, 24.154], [3.841, 0.0, 27.995], [3.841, 1.358, 29.915], [5.762, 2.716, 29.915], [5.762, 4.074, 27.995], [3.841, 5.432, 16.472], [3.841, 6.79, 18.392], [5.762, 8.148, 18.392], [5.762, 9.506, 16.472], [3.841, 5.432, 20.313], [3.841, 6.79, 22.233], [5.762, 8.148, 22.233], [5.762, 9.506, 20.313], [3.841, 5.432, 24.154], [3.841, 6.79, 26.074], [5.762, 8.148, 26.074], [5.762, 9.506, 24.154], [3.841, 5.432, 27.995], [3.841, 6.79, 29.915], [5.762, 8.148, 29.915], [5.762, 9.506, 27.995]]}, "superlattice_after_relaxing": {"cell_A": [[7.682, 0.0, 0.0], [0.0, 10.864, 0.0], [0.0, 0.0, 30.875]], "symbols": ["Si", "Si", "Si", "Si", "Si", "Ge", "Ge", "Si", "Si", "Si", "Ge", "Si", "Si", "Si", "Si", "Ge", "Si", "Ge", "Si", "Si", "Si", "Si", "Si", "Si", "Si", "Si", "Si", "Si", "Si", "Si", "Si", "Ge", "Si", "Si", "Si", "Si", "Si", "Ge", "Ge", "Si", "Si", "Si", "Ge", "Si", "Si", "Si", "Si", "Ge", "Si", "Ge", "Si", "Si", "Si", "Si", "Si", "Si", "Si", "Si", "Si", "Si", "Si", "Si", "Si", "Ge", "Si", "Si", "Si", "Si", "Si", "Si", "Si", "Si", "Si", "Si", "Si", "Si", "Si", "Si", "Si", "Si", "Si", "Si", "Si", "Si", "Si", "Si", "Si", "Si", "Si", "Si", "Si", "Si", "Si", "Si", "Si", "Si", "Si", "Si", "Si", "Si", "Si", "Si", "Si", "Si", "Si", "Si", "Si", "Si", "Si", "Si", "Si", "Si", "Si", "Si", "Si", "Si", "Si", "Si", "Si", "Si", "Si", "Si", "Si", "Si", "Si", "Si", "Si", "Si"], "positions_A": [[7.678, 10.875, 0.969], [7.682, 1.371, 2.895], [1.896, 2.75, 2.898], [1.915, 4.075, 0.961], [7.674, 0.021, 4.813], [7.652, 1.348, 6.783], [1.945, 2.748, 6.779], [1.92, 4.108, 4.814], [7.678, 5.429, 0.96], [7.655, 6.759, 2.896], [1.923, 8.127, 2.868], [1.916, 9.522, 0.934], [7.674, 5.445, 4.848], [7.681, 6.779, 6.791], [1.917, 8.129, 6.808], [1.922, 9.512, 4.865], [3.845, 10.853, 0.945], [3.841, 1.37, 2.899], [5.785, 2.748, 2.906], [5.767, 4.068, 0.961], [3.851, 0.024, 4.865], [3.869, 1.351, 6.789], [5.738, 2.746, 6.785], [5.76, 4.081, 4.849], [3.845, 5.417, 0.963], [3.868, 6.757, 2.888], [5.759, 8.127, 2.865], [5.766, 9.502, 0.96], [3.848, 5.447, 4.839], [3.841, 6.78, 6.79], [5.765, 8.128, 6.805], [5.761, 9.482, 4.833], [7.676, 10.849, 8.742], [7.681, 1.366, 10.651], [1.897, 2.745, 10.655], [1.92, 4.101, 8.742], [7.673, 0.027, 12.576], [7.653, 1.35, 14.547], [1.946, 2.751, 14.538], [1.919, 4.104, 12.571], [7.674, 5.432, 8.718], [7.654, 6.764, 10.653], [1.924, 8.129, 10.64], [1.921, 9.514, 8.699], [7.673, 5.443, 12.601], [7.682, 6.775, 14.547], [1.918, 8.126, 14.575], [1.92, 9.516, 12.636], [3.848, 10.85, 8.699], [3.841, 1.365, 10.657], [5.784, 2.744, 10.656], [5.761, 4.075, 8.719], [3.851, 0.025, 12.628], [3.868, 1.353, 14.552], [5.737, 2.75, 14.544], [5.762, 4.075, 12.6], [3.847, 5.431, 8.724], [3.869, 6.763, 10.652], [5.758, 8.129, 10.635], [5.762, 9.488, 8.722], [3.849, 5.44, 12.591], [3.841, 6.776, 14.54], [5.764, 8.126, 14.567], [5.763, 9.486, 12.599], [-0.003, -0.028, 16.496], [-0.0, 1.353, 18.398], [1.921, 2.711, 18.399], [1.925, 4.099, 16.505], [0.0, 0.002, 20.323], [0.0, 1.358, 22.242], [1.921, 2.715, 22.242], [1.92, 4.068, 20.32], [-0.0, -0.002, 24.16], [0.0, 1.357, 26.08], [1.921, 2.715, 26.08], [1.921, 4.074, 24.161], [0.001, -0.004, 27.998], [-0.001, 1.356, 29.917], [1.92, 2.712, 29.921], [1.921, 4.072, 28.002], [-0.004, 5.433, 16.478], [-0.001, 6.792, 18.398], [1.922, 8.148, 18.406], [1.926, 9.496, 16.483], [0.0, 5.428, 20.315], [-0.0, 6.787, 22.236], [1.921, 8.146, 22.237], [1.92, 9.507, 20.322], [-0.0, 5.431, 24.157], [0.0, 6.788, 26.078], [1.921, 8.145, 26.073], [1.921, 9.504, 24.156], [0.001, 5.43, 28.0], [-0.0, 6.791, 29.918], [1.919, 8.148, 29.907], [1.921, 9.504, 27.989], [3.845, -0.005, 16.472], [3.842, 1.353, 18.393], [5.761, 2.711, 18.391], [5.756, 4.081, 16.478], [3.841, 0.0, 20.317], [3.841, 1.358, 22.237], [5.762, 2.715, 22.237], [5.762, 4.069, 20.314], [3.842, -0.002, 24.156], [3.841, 1.357, 26.075], [5.761, 2.716, 26.079], [5.762, 4.073, 24.158], [3.841, -0.002, 27.993], [3.843, 1.356, 29.912], [5.762, 2.711, 29.917], [5.761, 4.075, 28.0], [3.844, 5.444, 16.482], [3.842, 6.794, 18.405], [5.76, 8.147, 18.41], [5.757, 9.489, 16.483], [3.841, 5.426, 20.318], [3.841, 6.787, 22.237], [5.762, 8.146, 22.239], [5.762, 9.509, 20.323], [3.841, 5.431, 24.159], [3.841, 6.788, 26.08], [5.762, 8.145, 26.078], [5.762, 9.504, 24.158], [3.84, 5.433, 28.003], [3.841, 6.79, 29.925], [5.763, 8.148, 29.915], [5.761, 9.505, 27.996]]}, "run_times": ["r²SCAN+rVV10 relaxation of a strained layer in VASP, 2 runs (4 to 32 atoms): 40 to 1,032 s each on 16 vCPUs (AMD EPYC, Intel Xeon).", "r²SCAN and HSE06 levels of a strained layer in VASP, 2 runs (4 to 32 atoms): 31 to 1,089 s each on 16 vCPUs (AMD EPYC, Intel Xeon).", "r²SCAN levels of a strained layer, without and with spin–orbit coupling, in VASP, 2 runs (4 to 32 atoms): 21 to 303 s each on 16 vCPUs (Intel Xeon).", "r²SCAN relaxation of the superlattice in VASP (128 atoms): 565 s on 60 vCPUs (AMD EPYC)."]}